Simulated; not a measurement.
{"formula": "SiC", "space_group": "F-43m", "property": "barrier to an ion's migration", "of": {"ion": "C", "charge": -4, "mechanism": "vacancy", "path": "the easiest"}, "method": {"name": "r²SCAN in a supercell, on paths from nudged elastic bands in the learned potential PET-MAD", "program": "The DFT code, with UPET 0.3.1 and ASE 3.30 for the paths", "known_error": "Ions with a charge of over 2, whose supercells err more, weren't tested against measurements, but plain r²SCAN missed 15 measured barriers of other vacancies by 0.12 eV on average."}, "notes": ["The remaining notes are on the crystal's structure and ground state.", "The gap in r²SCAN is typically 20 to 30% too narrow, by our tests."], "caution": "Some of these results are doubtful; see the notes after them.", "values": {"barrier_eV": null}, "structure": {"cell": {"a": 4.356}, "sites": [["Si", "4a", 0, 0, 0], ["C", "4c", 0.25, 0.25, 0.25]], "relaxed_in": "r²SCAN", "starting_structure": "a measured one from the Crystallography Open Database"}, "ground_state": {"method": "r²SCAN", "program": "dft", "energy_above_hull_meV_per_atom": 0, "magnetic_order": "none"}, "notes_on_the_results": {"notes": ["No barrier is given, since with the charge of C as a simple ion, the vacancy's supercell has an empty level that is no higher than the top of the crystal's valence band, so the vacancy wouldn't keep that charge in r²SCAN.", "The search ran in the learned potential PET-MAD, in a supercell of 54 atoms that repeats every 9.2 Å, with the crystal's lattice held. The vacancy is made by removing C⁴⁻, against a uniform background charge. C has covalent bonds here, so a real vacancy may take a lower charge.", "Energies are counted from the vacancy's lowest form, and the potential's values, with the same correction for the cell's size, are in brackets. Those come from structures that the potential relaxed and DFT didn't. The hop calculated in r²SCAN is one of 3.08 Å along ⟨110⟩, with its saddle at 4.44 eV (4.70).", "The potential's own energies, on structures that it relaxed and DFT didn't, give 4.70 eV. Taken as they stand, DFT's give a path in all three directions at 4.45 eV, which includes +0.24 eV for the cell's size, from structures that the potential relaxed and DFT didn't. That figure fails a check, so it may be far off, and doesn't count as a value.", "In the supercell the potential has 4.47 eV for the saddle that limits its own easiest path, and on the same structures, with no atom moved, a second potential, PET-OMat, has 4.59 eV.", "The remaining notes are on the crystal's structure and ground state.", "One structure of this formula that might lie lower, SiC (space group R3m, with 98 atoms in its primitive cell), went uncalculated, so the energy above the hull may be too low."]}, "run_times": {"this_property": ["The learned potential PET-MAD, relaxations and nudged elastic bands for a vacancy's hops (53 atoms, at least 1 path, minima and saddles relaxed again with 323 atoms): 98 s on 16 vCPUs (Intel Xeon).", "The learned potential PET-MAD, finite-difference Hessian to precondition DFT's steps, 2 runs (53 atoms): 33 to 34 s each on 4 vCPUs (AMD EPYC).", "r²SCAN single point, 12 runs (53 atoms, 1 k-point, charged cell): 13 to 36 s each on 4 vCPUs, summing to 5.7 min.", "Together these used 53 vCPU-minutes."]}}